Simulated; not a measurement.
{"step": "Al(C2H5)3I* → Al(C2H5)2I* + C2H5*", "face": "θ-CuAl₂(101)", "about": "Part of a network of reactions for the thermal atomic layer deposition of CuAl2 on itself. The slab was cut from the crystal at rev-vdW-DF2's lattice (a = 6.044, c = 4.870 Å), and is 6.3 Å thick, with its lowest 42% of atoms held and Al and Cu outermost. In rev-vdW-DF2 its surface energy is 20% above that of the lowest face that was tried, (001), at chemical potentials midway between those of the film's equilibria with its two neighbouring solids. In rev-vdW-DF2's tests of this slab with Cl, CO and an adatom, a finer k-mesh than the energies' moved an energy of adsorption by up to 0.03 eV (2.5%), a wider cell (where the site was the same) by 0.01 eV (1.1%), and more held layers by 0.11 eV (10.4%), where the percentages are of those energies' mean size. By rev-vdW-DF2's static energies this ending would take up more Al even at the film's Al-poor limit, so a lone fragment here binds to a face that would probably be partly covered. The film is taken to be this form of the crystal, though it may grow in another, or be amorphous.", "method": "Plane-wave PAW DFT in our DFT code. rev-vdW-DF2 made the structures and vibrations, from starts that learned potentials proposed, and r²SCAN+rVV10, optB88-vdW and RPBE are single points on those structures. optB88-vdW is close kin to rev-vdW-DF2, so their agreement shows little, and RPBE has no dispersion, so it binds large fragments too weakly. A star marks what is adsorbed. Each fragment is alone in its cell on a clean face, where a film that grows is crowded and rough. Energies are electronic, with no zero-point energy unless they say so. The slab is Al48Cu24, with its lowest 30 atoms held, in a cell of 1.41 nm² by 27.5 Å, with a dipole correction. Its k-mesh is 2×2 shifted for structures and 3×3 shifted for energies, which are extrapolated from a Gaussian smearing of 0.2 eV. Each energy had a search for lower electronic states. rev-vdW-DF2's also tested for a magnet, and the other methods have spin only where it found one. Wavenumbers are with the slab held still, so by the reduced mass the stretch of a bond to one of its atoms is too low, by up to about half where that atom is much the lighter. Reactants and products are each at their lowest found, and apart, from runs that aren't among those timed here. Atoms count as bonded within 1.22 times the sum of their covalent radii plus 0.1 Å, and hollows of different stacking aren't told apart.", "search": "The learned potential PET-MAD began 18 scans and 40 guesses with the bonds half made, and refined the lowest, which it also tried at 24 other places. Another learned potential climbed from 32 copies of the lowest tops. DFT tried 3 of the lowest paths, and a lower one may exist. Moves between sites and conformers are taken to be faster than the step. One calculator jumped between all these structures, which is the likely cause of any warning on its trajectory's energy.", "known_errors": ["Against 15 barriers of small molecules on Ru, Rh, Ir and NiAl, derived from measurements (three are those of functionals that match molecular beams, one of them RPBE), the mean absolute error was 0.41 eV (46% of the mean size) in rev-vdW-DF2, 0.50 (55%) in r²SCAN+rVV10, 0.35 (39%) in optB88-vdW and 0.16 (18%) in RPBE. On average rev-vdW-DF2 put the 7 from the gas 0.56 eV (77%) too low, the 5 splittings on the surface 0.29 eV (31%) too low and the 3 recombinations 0.28 eV (22%) too high. In rev-vdW-DF2, 29 differences between them of over 0.2 eV (0.87 on average) were 58% off, and 86% had the right sign. So rev-vdW-DF2 missed our pass mark (0.2 eV and 25%, with differences under 50% off and 85% right in sign). RPBE met it. Trends between faces are barely tested. No measured case had a halogen, a precursor or a large ligand, or was on Mo or a silicide.", "In all 26 whole reactions that were checked against tabulated enthalpies (of metal halides, carbonyls and RuO₄), all four methods put the way from the gaseous precursor to the film too far uphill, by a mean 1.6 to 1.9 eV a molecule (47% to 57% of the mean size). Their spread doesn't show this error, and how it's shared among the steps is unknown.", "A random 162 steps were searched again on PET-MAD alone, about three times as hard and from another seed. In rev-vdW-DF2 its top was over 0.1 eV lower (about 14% of a typical barrier) in 24, and that much higher in 11. Only 10 of the lower ones were converged saddles that lead to the products, and those were at most 0.5 eV lower.", "As a test of the program alone, VASP made r²SCAN+rVV10 single points on the same structures for 1099 steps of smaller fragments without spin. Its barriers differed from our DFT code's by a mean 0.004 eV (0.6% of their mean size), and by at most 0.03."], "outcome": "The top is a saddle that was converged on DFT's forces, with a negative curvature along its mode. DFT relaxations from its two sides gave the structures before and after it. Those could stop at 0.05 eV/Å, so either may be a shelf and no true minimum.", "top_above_the_reactants_eV": {"r²SCAN+rVV10": 0.57, "optB88-vdW": 0.54, "RPBE": 0.58}, "reaction_energy_eV": {"rev-vdW-DF2": -0.8, "r²SCAN+rVV10": -1.05, "optB88-vdW": -0.74, "RPBE": -0.7, "range": "0.35 eV, 43% of their mean size (0.31 eV without RPBE)", "signs": "agree"}, "rates": {"about": "By transition-state theory, at kT/h over the highest in free energy of the top and the two sides, with no tunnelling, diffusion or count of equivalent paths. Where two fragments meet, a constant is per site, and is to be multiplied by both coverages. The adsorbate's atoms vibrate harmonically on a rigid slab, with imaginary modes and those under 50 cm⁻¹ raised to that, which understates the entropy of what is loosely bound.", "°C": [200, 300, 400], "forward": {"rev-vdW-DF2_zero_point_change_to_the_top_eV": 0.01, "rev-vdW-DF2_prefactor_over_the_top_at_300_°C_per_s": "1.0e+12", "log10_rate_constant_per_s": {"rev-vdW-DF2": [6.6, 7.5, 8.2], "r²SCAN+rVV10": [5.8, 6.9, 7.6], "optB88-vdW": [6.1, 7.1, 7.9], "RPBE": [5.7, 6.8, 7.6], "range": [0.9, 0.7, 0.6], "range_without_RPBE": [0.8, 0.6, 0.6]}}, "backward": {"rev-vdW-DF2_zero_point_change_to_the_top_eV": 0.02, "rev-vdW-DF2_prefactor_over_the_top_at_300_°C_per_s": "1.5e+11", "log10_rate_constant_per_s": {"rev-vdW-DF2": [-2.8, -0.4, 1.3], "r²SCAN+rVV10": [-6.3, -3.3, -1.2], "optB88-vdW": [-2.7, -0.3, 1.4], "RPBE": [-2.6, -0.2, 1.5], "range": [3.7, 3.1, 2.7], "range_without_RPBE": [3.6, 3.0, 2.6]}}}, "in_rev-vdW-DF2": {"apart": {"Al(C2H5)3I*": "I to 1 Al and 1 Cu", "Al(C2H5)2I*": "Al to 1 Al and 1 Cu; I to 1 Al and 1 Cu", "C2H5*": "C to 1 Al"}, "along_the_path": {"before": {"eV_against_the_top_on_the_structures_mesh": -0.16, "parting_Al1–C2_Å": 2.09, "bonded": "C to 1 Al; I to 1 Al and 1 Cu"}, "top": {"eV_against_the_top_on_the_structures_mesh": 0.0, "parting_Al1–C2_Å": 2.54, "bonded": "C to 1 Al; I to 1 Cu"}, "after": {"eV_against_the_top_on_the_structures_mesh": -0.1, "parting_Al1–C2_Å": 2.97, "bonded": "C to 1 Al; I to 1 Cu"}}, "at_the_top": {"bonds_to_the_slab_Å": {"C2–Al(s)": [2.08], "I23–Cu(s)": [2.83]}, "own_bonds_Å": {"Al1–C2": 2.54, "Al1–H3": 1.94, "C2–C5": 1.54, "Al1–C9": 1.97, "C9–C12": 1.54, "Al1–C16": 1.97, "C16–C19": 1.54, "Al1–I23": 2.63}, "bader_charge_e": -0.73, "bader_charges_e": {"Al1": 2.19, "C2": -0.7, "C5": 0.02, "C9": -0.68, "C12": 0.03, "C16": -0.66, "C19": 0.03, "I23": -0.65}, "work_function_eV": {"clean": 4.6, "with_it": 4.11}, "d_band_centre_of_the_bonded_atoms_when_clean_eV": -3.3, "largest_move_of_a_slab_atom_Å": 0.78, "wavenumbers_cm-1": "76i 24 33 42 46 50 61 70 91 92 120 131 147 179 194 215 220 226 254 270 323 377 534 566 588 634 654 801 895 914 918 932 941 968 971 978 1123 1149 1176 1180 1208 1219 1361 1365 1367 1373 1396 1430 1433 1439 1445 1445 1453 1461 2707 2812 2890 2911 2924 2925 2925 2929 2963 2968 2979 2985 2986 2993 2998", "structure_Å": "Al1 0.00 0.00 3.38; C2 -0.32 2.08 1.96; H3 0.55 1.66 2.56; H4 0.32 2.82 1.44; C5 -1.33 2.83 2.84; H6 -0.84 3.36 3.68; H7 -1.85 3.58 2.23; H8 -2.10 2.17 3.26; C9 1.82 -0.68 3.09; H10 2.10 -0.58 2.02; H11 2.52 0.00 3.63; C12 2.04 -2.13 3.55; H13 3.07 -2.47 3.36; H14 1.37 -2.83 3.02; H15 1.85 -2.25 4.62; C16 -0.67 0.54 5.15; H17 -0.19 1.49 5.45; H18 -1.75 0.75 5.12; C19 -0.37 -0.55 6.20; H20 -0.84 -1.51 5.95; H21 0.71 -0.73 6.30; H22 -0.74 -0.26 7.20; I23 -1.87 -1.31 2.08; Al(s) -1.13 1.30 0.22; Cu(s) -0.28 -1.35 -0.26"}}, "doubts": ["Some of these results are doubtful; see the notes after them."], "notes_on_the_results": {"doubts": ["Al(C2H5)2I* is 0.25 eV higher in rev-vdW-DF2 in the lowest pose found with no bond past the usual limit.", "The top moves an atom of the slab by 0.78 Å, so it doesn't simply lie on the face as that was cut."]}, "run_times": ["a search for a fragment's poses with the learned potential PET-MAD (95 atoms): 744 s on 16 vCPUs (Intel Xeon).", "a search for a step's saddles with the learned potential PET-MAD (95 atoms): 1,469 s on 16 vCPUs (Intel Xeon).", "rev-vdW-DF2 search for a saddle and its ends in our DFT code, with the learned potential PET-MAD choosing the steps, 2 runs (95 atoms): 308 to 1,507 s each on 16 vCPUs (Intel Xeon).", "rev-vdW-DF2 relaxation of a slab in our DFT code (72 atoms): 53 s on 16 vCPUs (Intel Xeon).", "rev-vdW-DF2 single point on a slab in our DFT code, with a search for lower electronic states, 3 runs (72 to 95 atoms): 17 to 369 s each on 16 vCPUs (AMD EPYC).", "r²SCAN+rVV10 single point on a slab in our DFT code, with a search for lower electronic states, 2 runs (72 to 95 atoms): 184 to 266 s each on 16 vCPUs (AMD EPYC, Intel Xeon).", "optB88-vdW single point on a slab in our DFT code, with a search for lower electronic states, 2 runs (72 to 95 atoms): 40 to 58 s each on 16 vCPUs (AMD EPYC).", "RPBE single point on a slab in our DFT code, with a search for lower electronic states, 2 runs (72 to 95 atoms): 37 to 44 s each on 16 vCPUs (AMD EPYC).", "searches for saddles and their ends with a learned potential, and not DFT (95 atoms): 45 s on one shared H100.", "rev-vdW-DF2 force constants of an adsorbate by finite differences in our DFT code, 4 runs (95 atoms): 470 to 566 s each on 16 vCPUs (AMD EPYC, Intel Xeon)."]}